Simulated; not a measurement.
{"formula": "TeO2", "space_group": "P4_12_12", "property": "a calculation that gave no result", "of": {"calculation": "a search for hops corrected by DFT", "settings": {"ion": "O", "by": "vacancy", "directions": 1}}, "method": {"name": "a search for hops corrected by DFT, for the crystal as relaxed in r²SCAN", "program": "UPET 0.3.1, and the DFT code"}, "notes": ["The remaining notes are on the crystal's structure and ground state.", "The gap in r²SCAN is typically 20 to 30% too narrow, by our tests."], "structure": {"cell": {"a": 4.845, "c": 7.704}, "sites": [["Te", "4a", 0.0299, 0.0299, 0], ["O", "8b", 0.1389, 0.262, 0.184]], "relaxed_in": "r²SCAN", "starting_structure": "a calculated one from the Materials Project"}, "ground_state": {"method": "r²SCAN", "program": "dft", "energy_above_hull_meV_per_atom": 0, "magnetic_order": "none"}, "notes_on_the_results": {"notes": ["No barrier is given for O by vacancies, since DFT didn't settle the saddle in 10 steps from the learned potential's structure. The search ran in the learned potential PET-OMat, in a supercell of 48 atoms that repeats every 9.7 Å, with the crystal's lattice held. The vacancy is made by removing O²⁻, against a uniform background charge. O has covalent bonds here, so a real vacancy may take a lower charge. As the potential relaxes it in this supercell, without DFT, the vacancy is lowest on a single site. It is 0.01 eV higher on a single site. In r²SCAN, the plain vacancy is the lowest, and the plain vacancy is 0.01 eV higher. As DFT relaxed the plain vacancy, an atom moved 0.8 Å, so its energy may be another form's. As DFT relaxed the plain vacancy, an atom moved 0.9 Å, so its energy may be another form's. Energies are counted from the vacancy's lowest form, and the potential's values, in the same supercell, are in brackets. Those come from structures that the potential relaxed and DFT didn't. The vacancy's hop calculated in r²SCAN is one from the plain vacancy to the plain vacancy, of 2.80 Å, with its saddle at 1.14 eV (1.40). DFT's steps broke off before they had settled the saddle at 1.14 eV, so that energy is only the last step's, and is no result. The potential's own energies, on structures that it relaxed and DFT didn't, give 1.40 eV in this supercell. Taken as they stand, DFT's give a path along a, or along a like direction in a separate row at 1.14 eV. That figure comes from a run that broke down, so it is no result. Within one search, any second potential only recalculates the energies, with no atom moved, and its figures aren't given here.", "The remaining notes are on the crystal's structure and ground state.", "The crystal's relaxation began in space group P2_12_12_1 with 12 atoms in the primitive cell, and ended within 0.03 Å of the higher symmetry of space group P4_12_12."]}, "run_times": {"this_calculation": ["The learned potential PET-MAD, relaxations and nudged elastic bands for a vacancy's hops (47 atoms, at least 6 paths, minima and saddles relaxed again with 287 atoms): 30 min on 16 vCPUs (AMD EPYC).", "The learned potential PET-OMat, relaxations and nudged elastic bands for a vacancy's hops (47 atoms, at least 10 paths, minima and saddles relaxed again with 287 atoms): 36 min on 16 vCPUs (AMD EPYC).", "The learned potential PET-OMat, finite-difference Hessian to precondition DFT's steps, 3 runs (47 atoms): 34 to 35 s each on 4 vCPUs (AMD EPYC), summing to 1.7 min.", "r²SCAN single point, 32 runs (47 atoms, 1 k-point, charged cell): 9 to 13 s each on 4 vCPUs (AMD EPYC), summing to 6.0 min.", "Together these used 18 vCPU-hours."]}}